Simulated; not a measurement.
{"formula": "GaCrF6", "space_group": "R-3", "property": "electronic permittivity and Born charges", "method": {"name": "HSE06 perturbation theory, with the ions held, on the structure from r²SCAN+U (U = 1 eV on Cr), in its magnetic order", "program": "dft", "known_error": "In our tests of HSE06 on 15 magnetic insulators, beside four in which it gave no value or didn't finish, the electronic permittivity was typically 6% from the measured one, and no crystal's mean error was much over 10%, except in two compounds of Eu, whose values were 20 and 51% too high."}, "notes": ["The indices and the reflectance, at normal incidence, hold well below the gap and above the vibrations, and the polarisability is by Clausius and Mossotti's relation. A single permittivity is a mean over directions, and the single index and the reflectance follow from the mean electronic permittivity. The principal indices are listed lowest first, and the birefringence is their spread.", "Tensors have x along a and y in the plane of a and b, and a Born tensor is that of the atom at its site's listed position, with a row for each direction of the field.", "The structure's stability wasn't tested in HSE06.", "The remaining notes are on the crystal's structure and ground state.", "In our tests on five chlorides and bromides, the gap in r²SCAN with a U was up to 1.5 eV too narrow. We have tested no fluoride, whose gap may be several eV too narrow.", "r²SCAN+U can choose the wrong magnetic order, or give one to a crystal that really has none."], "values": {"electronic_permittivity": 2.35, "refractive_index": 1.53, "principal_refractive_indices": [1.527, 1.527, 1.541], "birefringence": 0.014, "reflectance_below_the_gap": 0.044, "electronic_polarisability_Å3_per_formula_unit": 6.87, "electronic_permittivity_tensor": [[2.33, 0, 0], [0, 2.33, 0], [0, 0, 2.38]], "born_charges_e": [{"site": "Ga", "mean": 3.44, "tensor": [[3.37, 0.42, 0], [-0.42, 3.37, 0], [0, 0, 3.57]]}, {"site": "Cr", "mean": 3.3, "tensor": [[3.26, -0.28, 0], [0.28, 3.26, 0], [0, 0, 3.38]]}, {"site": "F", "mean": -1.12, "tensor": [[-1.37, -0.34, 0.62], [-0.3, -0.84, 0.3], [0.62, 0.3, -1.16]]}]}, "structure": {"cell": {"a": 4.938, "c": 13.195}, "sites": [["Ga", "3a", 0, 0, 0], ["Cr", "3b", 0, 0, 0.5], ["F", "18f", 0.0023, 0.3776, 0.7494]], "relaxed_in": "r²SCAN+U (U = 1 eV on Cr)", "starting_structure": "a calculated one, made by putting other elements into a structure from the Materials Project or the Crystallography Open Database and relaxing it with the learned potential PET-OMat"}, "ground_state": {"method": "r²SCAN+U", "program": "dft", "energy_above_hull_meV_per_atom": 1, "magnetic_order": "ferromagnetic"}, "run_times": {"this_property": ["HSE06 single point (8 atoms, 3×3×3 k-mesh, spin-polarised): 8 s on 16 vCPUs (AMD EPYC).", "HSE06 DFPT permittivity and Born charges with their ground state (8 atoms, 3×3×3 k-mesh, further k-points of its own for the field's response, spin-polarised): 43 s on 16 vCPUs (AMD EPYC).", "Together these used 14 vCPU-minutes."]}}